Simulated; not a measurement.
{"formula": "Ba4Sr2Au", "space_group": "C2/m", "property": "relaxed structure and formation energy", "method": {"name": "r²SCAN", "program": "dft", "known_error": "On alloys and other crystals with few anions or none in our tests, it missed measured formation enthalpies by 0.05 eV per atom and volumes by 1.5% on average. Its competing phases and elements may have used any of our builds. Put on one zero, their energies agreed within 0.13 meV per atom in nine of ten, but about one magnetic run in fifty ended in another state."}, "notes": ["A learned potential took the relaxation's first steps, and DFT finished it. No distortion of lower symmetry was looked for, except any that an order of spins or orbitals brings, so the crystal may be unstable against one.", "The values with spin–orbit coupling rest on a further run, with no atom moved and the spins started along c. All the others leave it out.", "The hull is built from a list of measured and predicted phases of these elements, in the same method. Most of those were relaxed by a learned potential and then loosely by DFT, which in a few left the potential's cell as it was.", "In our tests the cohesive energies of 22 transition metals missed by 0.4 eV per atom on average, and a compound carries its elements' errors in proportion.", "The states at the Fermi level are averaged over about 0.1 eV.", "A label such as Ba1 counts that element's sites, in the structure's order.", "The formation energy is relative to bcc Ba, fcc Sr (ferromagnetic in r²SCAN, unlike the real metal; the moments lower that metal by about 8 meV per Sr atom) and fcc Au.", "Our list of phases has no other structure of this formula, so none was compared."], "caution": "Some of these results are doubtful; see the notes after them.", "structure": {"cell": {"a": 17.053, "b": 4.671, "c": 10.304, "beta": 105.18}, "sites": [["Ba", "4i", 0.1474, 0, 0.535], ["Ba", "4i", 0.4739, 0, 0.1999], ["Sr", "4i", 0.1903, 0, 0.1261], ["Au", "2a", 0, 0, 0]], "relaxed_in": "r²SCAN", "before_relaxation": {"source": "a calculated one from the Alexandria database", "space_group": "C2/m", "cell": {"a": 16.694, "b": 4.606, "c": 10.563, "beta": 106.31}, "sites": [["Ba", "4i", 0.1453, 0, 0.533], ["Ba", "4i", 0.4733, 0, 0.1997], ["Sr", "4i", 0.193, 0, 0.1331], ["Au", "2a", 0, 0, 0]]}}, "values": {"formation_energy_eV_per_atom": -0.268, "energy_above_hull_meV_per_atom": 0, "cohesive_energy_eV_per_atom": 2.43, "band_gap_eV": 0.0, "states_at_fermi_level_per_eV_per_atom": 0.65, "unenhanced_sommerfeld_coefficient_mJ_per_K2_per_mol_of_atoms": 1.54, "density_g_per_cm3": 3.86, "volume_Å3_per_atom": 56.58, "magnetic_order": "ferromagnetic", "kind_of_order_is_decided_in_this_method": false, "net_moment_μB_per_formula_unit": 0.49, "formation_energy_with_spin_orbit_eV_per_atom": -0.267, "band_gap_with_spin_orbit_eV": 0.0, "states_at_fermi_level_with_spin_orbit_per_eV_per_atom": 0.68, "dimensions_of_bonding": 3, "is_polar": false, "nearest_neighbours_Å": {"Sr–Au": 3.16, "Ba–Au": 3.22, "Ba–Ba": 4.42}, "neighbours": {"Ba1": "9 Ba at 4.42 to 4.89 Å and 3 Sr (1 at 4.46 and 2 at 4.50 Å)", "Ba2": "2 Au at 3.22 Å (93° apart), 2 Sr at 4.43 Å and 7 Ba at 4.44 to 4.67 Å [3 more Sr at 4.60 to 4.69 Å]", "Sr": "1 Au at 3.16 Å, 2 Sr at 4.37 Å and 8 Ba at 4.43 to 4.69 Å [2 more Sr at 4.67 Å]", "Au": "2 Sr at 3.16 Å and 4 Ba at 3.22 Å"}, "lowest_mixture_of_other_formulas": [{"formula": "Ba13Sr2", "space_group": "P-1", "share_of_atoms": 0.491, "formation_energy_eV_per_atom": -0.022, "structure_is_from": "Alexandria"}, {"formula": "Sr7Au3", "space_group": "P6_3mc", "share_of_atoms": 0.315, "formation_energy_eV_per_atom": -0.537, "structure_is_from": "the Materials Project"}, {"formula": "Ba3Au", "space_group": "P6_322", "share_of_atoms": 0.194, "formation_energy_eV_per_atom": -0.436, "structure_is_from": "our own calculations"}], "energy_above_that_mixture_meV_per_atom": -3}, "notes_on_the_results": {"notes": ["The relaxed crystal is itself among the listed phases, one from Alexandria.", "The magnetic order is undecided, since a rougher run with opposed spins, which are slight within the atomic spheres, ended near or below parallel spins and wasn't followed up. DFT often gives a metal weak moments that the real one lacks, so this one's may not be real."]}, "run_times": {"relaxation_and_ground_state": ["The learned potential PET-MAD, first guess at the structure, which DFT may not use (7 atoms): 14 s on 4 vCPUs (AMD EPYC).", "r²SCAN single point, 11 runs (7 atoms): from 17 s (96 k-points, light settings) to 1.9 min (96 k-points, spin-polarised, light settings) on 4 vCPUs (AMD EPYC), summing to 9.1 min.", "r²SCAN single point, 8 runs (14 atoms, spin-polarised, light settings): from 38 s to 90 s (both of those: 60 k-points) on 16 vCPUs (AMD EPYC), summing to 8.0 min.", "r²SCAN relaxation, 8 runs: from 19 s (7 atoms, 96 k-points, 6 steps) to 2.5 min (14 atoms, 54 k-points, spin-polarised, 6 steps) on 16 vCPUs (AMD EPYC), summing to 10 min.", "r²SCAN single point with band energies (7 atoms, 288 k-points, bands at 168 k-points, spin-polarised): 58 s on 16 vCPUs (AMD EPYC).", "r²SCAN single point with density of states (7 atoms, 60 k-points, 480-point k-mesh for the density of states, spin-polarised): 33 s on 16 vCPUs (AMD EPYC).", "r²SCAN+SOC single point with density of states (7 atoms, 60 k-points, 480-point k-mesh for the density of states): 93 s on 16 vCPUs (AMD EPYC).", "Together these used 6.3 vCPU-hours."]}}